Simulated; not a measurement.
{"formula": "PtSeS", "space_group": "C2/m", "property": "lattice thermal conductivity", "of": {"temperature_K": 600}, "method": {"name": "the phonons' Boltzmann equation with three-phonon, four-phonon and isotope scattering, and wave-like tunnelling between branches, on forces from r²SCAN+rVV10", "program": "The DFT code, phono3py 4.13 and FourPhonon 1.3, with our own scripts for the force constants", "known_error": "In our test of r²SCAN+rVV10 near 300 K on 14 crystals of layers or chains, and none of molecules, it was typically a factor of 1.4 from the measured value, and mostly too high."}, "notes": ["Se and S are ordered here on sites with like surroundings, over which a real sample may mix them at random. The conductivity is the ordered model's. Scattering by disorder is left out, so the disordered alloy's may be several times lower, above all where it mixes unlike masses.", "The conductivity is a mean over directions, for the perfect lattice as it is at 0 K, whether or not that survives to this temperature.", "The force constants were fitted to the forces in 244 randomly displaced supercells, with Born charges found by perturbation theory with r²SCAN.", "Across weak bonds the value is the least sure: in three layered crystals, other random supercells moved it by 11 to 24%, and the ratio of the best direction to the worst by up to 37%.", "The strongest bonds set the cubic forces' share, which says little of a loosely held atom.", "The carriers' medians are weighted by the heat that each mode carries, and that of the free path needn't be the product of the other two. These medians follow whichever modes still carry the heat, so more scattering can raise them.", "The carriers' speed along a direction is only its part that way, and the figures that name no direction are of the mean.", "Branches are counted from the lowest at each wavevector.", "The phonons' mesh has 2,090 wavevectors, and a listed mode's share of the heat is that of all its equivalent wavevectors together. The modes nearest Γ also stand for the longer waves that the mesh misses, so their shares, and those of the lowest frequencies, depend on the mesh.", "The grains' walls are taken to scatter every phonon. The values by axis within one grain include tunnelling.", "An element's sites are numbered in the order in which the structure lists them.", "Wavevectors q are in the reciprocal axes of the conventional cell.", "The values leave out spin–orbit coupling."], "caution": "The crystal's structure or ground state is in some doubt; see the notes after the results.", "structure": {"cell": {"a": 11.55, "b": 3.601, "c": 6.246, "beta": 99.29}, "sites": [["Pt", "2a", 0, 0, 0], ["Pt", "2d", 0, 0.5, 0.5], ["Se", "4i", 0.1222, 0, 0.3709], ["S", "4i", 0.3965, 0, 0.1375]], "relaxed_in": "r²SCAN+rVV10", "starting_structure": "a calculated one from the Alexandria database"}, "values": {"conductivity_W_per_m_K": 26, "conductivity_by_axis_W_per_m_K": {"a": 1.9, "b": 42, "c": 35}, "principal_conductivities_W_per_m_K": [0.99, 35, 42], "isotopically_pure_conductivity_W_per_m_K": 27, "conductivity_in_100_nm_grains_W_per_m_K": 13, "conductivity_by_axis_within_one_100_nm_grain_W_per_m_K": {"a": 0.99, "b": 21, "c": 17}, "frequency_below_which_heat_is_carried_in_100_nm_grains_cm-1": {"50%": 75, "90%": 138}, "percent_of_heat_by_the_lowest_three_branches_in_100_nm_grains": 66, "lattice_thermal_diffusivity_mm2_per_s": 14, "isochoric_heat_capacity_MJ_per_m3_K": 1.89, "heat_carriers": {"median_free_path_nm": 95, "median_speed_km_per_s": 2.6, "median_lifetime_ps": 28, "percent_of_heat_capacity_that_carries_half_the_heat": 3.5}, "heat_carriers_along_the_best_direction": {"median_speed_km_per_s": 2.2, "median_lifetime_ps": 27, "percent_of_heat_capacity_that_carries_half_the_heat": 2.6}, "heat_carriers_along_the_worst_direction": {"median_speed_km_per_s": 0.99, "median_lifetime_ps": 46, "percent_of_heat_capacity_that_carries_half_the_heat": 0.27}, "frequency_below_which_heat_is_carried_cm-1": {"50%": 63, "90%": 121}, "percent_of_heat_by_frequency_cm-1": {"0 to 20": 5, "20 to 40": 20, "40 to 60": 21, "60 to 80": 21, "80 to 100": 14, "100 to 120": 9, "120 to 140": 5, "140 to 160": 3, "over 160": 2}, "percent_of_heat_by_branch": {"1": 14, "2": 27, "3": 35, "4": 10, "5": 8, "6": 4, "7 to 18": 1}, "modes_that_carry_the_most_heat": [{"branch": 3, "at": "q = (0, 0, 1/11)", "equivalent_wavevectors": 2, "frequency_cm-1": 22, "speed_km_per_s": 4.5, "lifetime_ps": 370, "percent_of_heat": 1.9}, {"branch": 3, "at": "q = (0, 1/19, 0)", "equivalent_wavevectors": 2, "frequency_cm-1": 21, "speed_km_per_s": 4.4, "lifetime_ps": 320, "percent_of_heat": 1.6}, {"branch": 3, "at": "q = (1/5, 1/19, 0)", "equivalent_wavevectors": 4, "frequency_cm-1": 23, "speed_km_per_s": 4.1, "lifetime_ps": 180, "percent_of_heat": 1.6}, {"branch": 3, "at": "q = (1/5, 0, −1/11)", "equivalent_wavevectors": 2, "frequency_cm-1": 23, "speed_km_per_s": 4.3, "lifetime_ps": 230, "percent_of_heat": 1.1}, {"branch": 3, "at": "q = (0, 1/19, 1/11)", "equivalent_wavevectors": 4, "frequency_cm-1": 30, "speed_km_per_s": 4.4, "lifetime_ps": 120, "percent_of_heat": 1.0}, {"branch": 3, "at": "q = (1/5, 1/19, −1/11)", "equivalent_wavevectors": 4, "frequency_cm-1": 31, "speed_km_per_s": 4.3, "lifetime_ps": 110, "percent_of_heat": 0.9}, {"branch": 2, "at": "q = (0, 0, 1/11)", "equivalent_wavevectors": 2, "frequency_cm-1": 13, "speed_km_per_s": 2.6, "lifetime_ps": 480, "percent_of_heat": 0.8}, {"branch": 2, "at": "q = (0, 1/19, 1/11)", "equivalent_wavevectors": 4, "frequency_cm-1": 18, "speed_km_per_s": 2.6, "lifetime_ps": 220, "percent_of_heat": 0.7}], "heat_capacity_weighted_anharmonic_linewidth_percent_of_frequency": 0.74, "cubic_forces_at_classical_thermal_displacements_percent_of_harmonic": 19, "four_phonon_percent_of_heat_carrying_phonons_scattering": 11, "tunnelling_percent_of_conductivity": 0}, "ground_state": {"method": "r²SCAN+rVV10", "program": "dft", "energy_above_hull_meV_per_atom": 15, "magnetic_order": "none"}, "notes_on_the_results": {"notes": ["The direction of the lowest principal value lies along the normal to b and c.", "The conductivity would be 20% higher without four-phonon scattering, and 20% lower in the relaxation-time approximation.", "Our own correction for the longest sound waves, which phono3py's mesh samples poorly, gives 5% of the conductivity.", "By the fitted force constants, the lowest optical mode at Γ is 100 cm⁻¹, moving the atoms mostly along a, with 75% of its kinetic energy on Pt (44% on Pt1 and 30% on Pt2) and 17% on Se; and the lowest mode of the waves that double the cell, at the zone-boundary point q = (1, 0, 0), is 18 cm⁻¹, moving the atoms mostly along b, with 65% of its kinetic energy on Pt (33% on Pt1 and 31% on Pt2), 25% on Se and 11% on S. Under 40 cm⁻¹ the fit can be off by tens of cm⁻¹, and can hide a weak instability. A mode can be low because its atoms are heavy, so these shares needn't show which atom is held most loosely.", "A separate calculation of its harmonic spectrum, by frozen waves, found no imaginary mode at its own wavevectors.", "The remaining notes are on the crystal's structure and ground state.", "At its size, the gap in r²SCAN+rVV10 is typically 20 to 40% too narrow, by our tests, and can be under half the real one."]}, "run_times": {"this_property": ["Drawing of randomly displaced supercells: 1 s on 4 vCPUs (AMD EPYC).", "r²SCAN+rVV10 single point, 160 runs: from 11 s (18 atoms, 12 k-points) to 27 s (30 atoms, 9 k-points) on 4 vCPUs (AMD EPYC), summing to 48 min.", "r²SCAN+rVV10 single point, 88 runs: from 6 s (30 atoms, 10 k-points) to 23 s (30 atoms, 32 k-points) on 16 vCPUs (AMD EPYC), summing to 15 min.", "r²SCAN DFPT permittivity and Born charges with their ground state (6 atoms, 200 k-points, 1,372-point k-mesh for the density and further k-points of its own for the field's response): 48 s on 16 vCPUs (AMD EPYC).", "phono3py and FourPhonon, phonon Boltzmann transport with three-phonon scattering and randomly sampled four-phonon processes, after a fit of force constants to given forces (6 atoms, 2,090 three-phonon q-points): 4.9 min on 16 vCPUs (Intel Xeon).", "Together these used 8.7 vCPU-hours."]}}